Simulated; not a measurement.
{"formula": "Au4InBi", "space_group": "Cmcm", "property": "relaxed structure and formation energy", "method": {"name": "r²SCAN", "program": "dft", "known_error": "On alloys and other crystals with few anions or none in our tests, it missed measured formation enthalpies by 0.05 eV per atom and volumes by 1.5% on average. Its competing phases and elements may have used any of our builds. Put on one zero, their energies agreed within 0.13 meV per atom in nine of ten, but about one magnetic run in fifty ended in another state."}, "notes": ["A learned potential took the relaxation's first steps, and DFT finished it. No distortion of lower symmetry was looked for, except any that an order of spins or orbitals brings, so the crystal may be unstable against one.", "The values with spin–orbit coupling rest on a further run, with no atom moved. All the others leave it out. In our tests on four compounds of Pb, formation energies lay 0.12 eV per atom below measured enthalpies on average without the coupling, and 0.03 below with it.", "The hull is built from a list of measured and predicted phases of these elements, in the same method. Most of those were relaxed by a learned potential and then loosely by DFT, which in a few left the potential's cell as it was.", "In our tests the cohesive energies of 22 transition metals missed by 0.4 eV per atom on average, and a compound carries its elements' errors in proportion.", "Without spin–orbit coupling, which lowers free atoms of Tl, Pb, Bi and Po, the cohesive energy is too high.", "The states at the Fermi level are averaged over about 0.1 eV.", "A label such as Au1 counts that element's sites, in the structure's order.", "The formation energy is relative to fcc Au, tetragonal In and rhombohedral Bi.", "Our list of phases has no other structure of this formula, so none was compared."], "values": {"formation_energy_eV_per_atom": -0.041, "energy_above_hull_meV_per_atom": 62, "cohesive_energy_eV_per_atom": 3.1, "band_gap_eV": 0.0, "states_at_fermi_level_per_eV_per_atom": 0.3, "unenhanced_sommerfeld_coefficient_mJ_per_K2_per_mol_of_atoms": 0.71, "density_g_per_cm3": 14.57, "volume_Å3_per_atom": 21.11, "magnetic_order": "none", "formation_energy_with_spin_orbit_eV_per_atom": -0.011, "band_gap_with_spin_orbit_eV": 0.0, "states_at_fermi_level_with_spin_orbit_per_eV_per_atom": 0.32, "dimensions_of_bonding": 3, "is_polar": false, "nearest_neighbours_Å": {"Au–In": 2.81, "Au–Au": 2.82, "Au–Bi": 2.95}, "neighbours": {"Au1": "8 Au (4 at 2.86, 2 at 2.95 and 2 at 3.47 Å) and 4 Bi at 3.17 Å", "Au2": "8 Au (4 at 2.86 and 4 at 2.99 Å), 3 Bi (1 at 2.95 and 2 at 3.52 Å) and 1 In at 3.32 Å", "Au3": "3 In (1 at 2.81 and 2 at 2.87 Å), 4 Au (1 at 2.82, 1 at 2.95 and 2 at 2.99 Å) and 2 Bi at 3.06 Å", "In": "7 Au (2 at 2.81, 4 at 2.87 and 1 at 3.32 Å) and 2 Bi at 3.63 Å", "Bi": "11 Au at 2.95 to 3.52 Å and 2 In at 3.63 Å"}, "shortest_distances_of_other_pairs_Å": {"In–In": 3.92, "Bi–Bi": 3.92}, "lowest_mixture_of_other_formulas": [{"formula": "Au2InBi", "space_group": "Pmmn", "share_of_atoms": 0.667, "formation_energy_eV_per_atom": -0.155, "structure_is_by_analogy": true}, {"formula": "Au", "share_of_atoms": 0.333}], "energy_above_that_mixture_meV_per_atom": 62}, "structure": {"cell": {"a": 3.917, "b": 18.657, "c": 6.934}, "sites": [["Au", "4a", 0, 0, 0], ["Au", "4c", 0, 0.4374, 0.25], ["Au", "8f", 0, 0.157, 0.5464], ["In", "4c", 0, 0.2596, 0.25], ["Bi", "4c", 0, 0.5957, 0.25]], "relaxed_in": "r²SCAN", "before_relaxation": {"source": "a calculated one from the Alexandria database", "space_group": "Cmcm", "cell": {"a": 4.106, "b": 19.281, "c": 6.608}, "sites": [["Au", "4a", 0, 0, 0], ["Au", "4c", 0, 0.4337, 0.25], ["Au", "8f", 0, 0.1572, 0.5363], ["In", "4c", 0, 0.2643, 0.25], ["Bi", "4c", 0, 0.5912, 0.25]]}}, "notes_on_the_results": {"notes": ["No lower state came from starting with parallel spins."]}, "run_times": {"relaxation_and_ground_state": ["The learned potential PET-MAD, first guess at the structure, which DFT may not use (12 atoms): 11 s on 4 vCPUs (AMD EPYC).", "r²SCAN single point, 4 runs (12 atoms): from 23 s (120 k-points, light settings) to 43 s (120 k-points, spin-polarised, light settings) on 4 vCPUs (Intel Xeon), summing to 2.3 min.", "r²SCAN single point (12 atoms, 360 k-points): 10 s on 16 vCPUs (AMD EPYC).", "r²SCAN relaxation (12 atoms, 144 k-points, 6 steps): 13 s on 16 vCPUs (AMD EPYC).", "r²SCAN single point with band energies (12 atoms, 200 k-points, bands at 168 k-points): 12 s on 16 vCPUs (AMD EPYC).", "r²SCAN single point with density of states (12 atoms, 135 k-points, 1,080-point k-mesh for the density of states): 11 s on 16 vCPUs (AMD EPYC).", "r²SCAN+SOC single point with density of states (12 atoms, 135 k-points, 1,080-point k-mesh for the density of states): 56 s on 16 vCPUs (AMD EPYC).", "Together these used 37 vCPU-minutes."]}}